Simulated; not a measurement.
{"formula": "AmI5", "space_group": "Cm", "property": "band gap", "method": {"name": "HSE06, without phonons or spin–orbit coupling", "program": "our DFT code", "known_error": "We have no test on such magnets, and in our tests on four magnetic dioxides of actinides HSE06 missed the measured gap by 0.3 eV on average."}, "notes": ["The least direct gap is taken within one spin.", "With americium this gap may depend on the code: in our one test, of its diiodide, VASP's was 0.4 eV narrower than our DFT code's.", "HSE06's band edges were sought on its k-mesh, at points where the ground state's bands lie at or near their edges, and where its own levels pointed to a narrower gap. So a place that symmetry doesn't fix is usually taken from those bands, and is only rough.", "HSE06 with spin–orbit coupling isn't set up here for magnets.", "Spin–orbit coupling, which is left out, splits a partly filled f shell, and may change this gap markedly.", "Coordinates of k are in the reciprocal axes of the conventional cell.", "The remaining notes are on the crystal's structure and ground state.", "Nearly all the compounds of Am from which the hull is built are copies of like elements' compounds, so a missing competing phase is likelier than usual.", "A partly filled 5f shell has several states in r²SCAN, and a calculation can end in one that is up to 0.1 eV per atom above the lowest, with another gap and another ranking of the magnetic orders. In our tests against measurement, r²SCAN bound trivalent americium too weakly, by about 0.8 eV for each Am atom, and tetravalent by 0.4. So it can make americium divalent where it really isn't.", "r²SCAN+rVV10 can give a metal moments that are too large, or that the real one lacks, and can choose the wrong order."], "caution": "The crystal's structure or ground state is in some doubt; see the notes after the results.", "structure": {"cell": {"a": 13.465, "b": 4.186, "c": 10.456, "beta": 118.92}, "sites": [["Am", "2a", 0, 0, 0], ["I", "2a", 0.0082, 0, 0.3276], ["I", "2a", 0.2405, 0, 0.5321], ["I", "2a", 0.3137, 0, 0.9564], ["I", "2a", 0.4972, 0, 0.7559], ["I", "2a", 0.6878, 0, 0.1759]], "relaxed_in": "r²SCAN+rVV10", "starting_structure": "a guess, made by putting other elements into another crystal's structure, with its cell estimated from like compounds, by learned potentials and a fit to DFT's volumes"}, "values": {"band_gap_eV": 0.83, "gap_type": "between opposite spins", "valence_top_at": "zone-boundary point k = (1, 0, 0)", "conduction_bottom_at": "near k = (1, 0.22, −0.5)", "least_direct_gap_eV": 1.0, "least_direct_gap_at": "zone-boundary point k = (1, 0, −0.5)", "band_gap_with_spin_orbit_eV": null}, "ground_state": {"method": "r²SCAN+rVV10", "program": "our DFT code", "energy_above_hull_meV_per_atom": 44, "band_gap_eV": 0.0, "band_gap_with_spin_orbit_eV": 0.0, "magnetic_order": "ferromagnetic", "kind_of_order_is_decided_in_this_method": false}, "notes_on_the_results": {"notes": ["The valence top is in the minority spin, and the conduction bottom in the other.", "The structure was relaxed as a metal's, since r²SCAN+rVV10 leaves it no gap.", "The remaining notes are on the crystal's structure and ground state.", "The crystal's relaxation moved far from the starting structure.", "The ground state's moments on americium are the spins alone, without the orbital moments that spin–orbit coupling brings. The real moments on americium, and their order, may be quite different, or they may vanish.", "The magnetic order is undecided, since the lowest states are too close to rank with confidence.", "r²SCAN puts the filled 5f levels of americium too high and the empty ones too low, which can close a gap, and then makes its magnetic order unreliable. Such salts are usually insulators, so the real crystal may well have a gap."]}, "run_times": {"this_property": ["Our DFT code, HSE06 single point with band energies, 2 runs (6 atoms, 81 k-points, spin-polarised): 7.5 min (bands at 5 k-points) and 8.6 min (bands at 7 k-points) on 16 vCPUs (AMD EPYC).", "Our DFT code, HSE06 single point with band energies (6 atoms, 81 k-points, bands at 7 k-points, spin-polarised): 6.0 min on 32 vCPUs (Intel Xeon).", "Our DFT code, PBEsol+U single point, 2 runs (6 atoms, 15 k-points, spin-polarised): 15 to 17 s each on 4 vCPUs (AMD EPYC).", "Our DFT code, PBEsol+U search for the lowest filling of the orbitals (6 atoms, 15 k-points, spin-polarised, light settings): 35 s on 4 vCPUs (AMD EPYC).", "Together these used 7.6 vCPU-hours."]}}